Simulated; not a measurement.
{"formula": "TiAu4", "space_group": "I4/m", "property": "electron–phonon coupling and superconductivity", "method": {"name": "An attempt at harmonic phonons and their coupling to the electrons by linear response in r²SCAN, without spin–orbit coupling, and then at the isotropic Eliashberg equations, with an assumed μ* of 0.13, the conventional value (arXiv:cond-mat/9604124), which we take at the phonons' root mean square energy", "program": "dft", "known_error": "In our tests on 39 superconductors it gave 0.3 to 5.5 times the measured transition temperature, and typically 1.3 times, on 20 its λ was typically 1.5 times the value inferred from experiment, and a few metals that hardly superconduct, or don't, got transitions of up to 12 K."}, "notes": ["Spin–orbit coupling is left out, which may matter with Au."], "caution": "Some of these results are doubtful; see the notes after them.", "structure": {"cell": {"a": 6.51, "c": 4.008}, "sites": [["Ti", "2a", 0, 0, 0], ["Au", "8h", 0.206, 0.3947, 0]], "relaxed_in": "r²SCAN", "starting_structure": "a calculated one from the Materials Project"}, "values": {"electron_phonon_coupling_lambda": null, "superconducting_temperature_K": null}, "ground_state": {"method": "r²SCAN", "program": "dft", "energy_above_hull_meV_per_atom": 0, "magnetic_order": "antiferromagnetic"}, "notes_on_the_results": {"notes": ["No value is given. The ground state has moments, which a run in PBEsol didn't keep, and this calculation is of the crystal without them.", "The run's numbers follow all the same. They may be far off.", "The DFT code relaxed the crystal again in r²SCAN, where its volume is 0.2% smaller. Linear response gave its harmonic phonons and their coupling to the electrons, on a mesh that stands for a supercell 12 Å wide. The electrons' smearing of 0.4 eV, with which the phonons were calculated, can hide a weak charge-density wave. For the sums over the Fermi surface, the phonons and their coupling were interpolated onto a much denser mesh.", "Coupling: λ = 0.19, with 0.52 states per eV per atom at r²SCAN's Fermi level. The phonons that couple have a logarithmic mean of 10.8 meV and a root mean square of 15.4 meV, so λ⟨ω²⟩ = 45 meV². That product goes inversely as the mass of the atoms that move, so it weighs light atoms most, and compares the strength of scattering only between crystals of like masses. The highest phonon is 27.2 meV.", "Phonons under 10.7 meV give half of λ. By wavevector, the 34% of the zone that couples most strongly gives half. The three lowest of the 15 branches give 36%. By the atoms that move, Ti gives 0.05 and Au gives 0.14.", "Transition: the isotropic Eliashberg equations give none down to 0.1 K with an assumed repulsion of μ* = 0.13, or even 0.10.", "The coupling makes the electrons 1 + λ = 1.19 times as heavy, and with that their heat capacity over the temperature is γ = 7.22 mJ/(mol K²) per formula unit. The bands alone give a plasma energy of E = 2.7 eV and a Fermi speed of v = 0.31 × 10⁶ m/s, in the mean over directions. With no isotropic transition, no gap, penetration depth or coherence length is given.", "With an eighth of the points on the mesh for the Fermi surface, λ comes out 11% lower. That is usually mostly the coarser mesh's own error, and no error bar. The full mesh's density of states is within 3% of the converged one. The phonons' own mesh wasn't refined. The phonons were calculated directly at none of the wavevectors that would double the primitive cell, so an instability there could be missed.", "The remaining notes are on the crystal's structure and ground state.", "Learned potentials relaxed some other structures of this formula and put them higher, and DFT didn't calculate them, so one may still be lower.", "Only some starts reach its moments, and DFT often gives such a metal moments that the real one lacks, so this one's may not be real."]}, "run_times": {"this_property": ["r²SCAN single point, 2 runs (5 atoms): 5 s (108 k-points) and 14 s (1,215 k-points) on 4 vCPUs (AMD EPYC).", "r²SCAN relaxation (5 atoms, 500 k-points, 6 steps): 16 s on 4 vCPUs (AMD EPYC).", "r²SCAN DFPT electron–phonon coupling with its ground state, Boltzmann resistivity and Eliashberg equations (5 atoms, 9×9×9 k-mesh, 3×3×3 q-mesh, 22×22×22 fine k- and q-mesh): 36 min on 60 vCPUs (AMD EPYC).", "Together these used 36 vCPU-hours."]}}